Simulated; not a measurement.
{"formula": "Ba3InBi3", "space_group": "Cmce", "property": "refractive index and optical absorption", "method": {"name": "r²SCAN+rVV10 by independent particles, moved to HSE06's gap, without excitons, local fields, phonons or spin–orbit coupling", "program": "dft", "known_error": "In our test on PbTe, whose gap spin–orbit coupling nearly closes, this method falsely made it a solar cell of 28% efficiency."}, "notes": ["If p, d or f levels of Bi form a band edge, spin–orbit coupling mixes them, which can brighten a weak or forbidden transition, though not one that parity forbids, and can shrink the spread between polarisations.", "The onsets share the error of HSE06's gap. In our tests on 56 compounds of Tl, Pb or Bi, HSE06 without spin–orbit coupling missed the measured gap by 0.5 eV on average, and was usually too wide.", "The remaining notes are on the crystal's structure and ground state.", "The ground state's band edges weren't searched for again with spin–orbit coupling, so its gap with that may be too wide. The ground state's two gaps alone don't show whether spin–orbit coupling has inverted the bands.", "Without spin–orbit coupling, the gap in r²SCAN+rVV10 of a compound of Pb, Bi or Po can be far wider than the real one, as it is in PbTe and Bi₂Te₃.", "With spin–orbit coupling a gap in r²SCAN+rVV10 is usually too narrow, unless the bands are inverted, so it needn't be nearer the real one than the gap without."], "caution": "Some of these results are doubtful; see the notes after them.", "values": {"refractive_index_at_long_wavelengths": 3.46, "electronic_permittivity": 12.0, "refractive_index_at_589_nm": 3.8, "refractive_index_at_589_nm_by_polarisation": {"along a": 3.79, "along b": 3.77, "along c": 3.83}, "birefringence_at_long_wavelengths": 0.134, "birefringence_at_589_nm": 0.063, "abbe_number": null, "onset_of_direct_absorption_at_1_per_μm_eV": 0.85, "onset_above_band_gap_eV": 0.38, "onset_of_direct_absorption_at_10_per_μm_eV": 1.49, "direct_absorption_at_589_nm_per_μm": 29, "efficiency_of_an_ideal_solar_cell_0.5_μm_thick_by_direct_absorption_percent": 10.4}, "structure": {"cell": {"a": 21.884, "b": 7.394, "c": 14.504}, "sites": [["Ba", "8f", 0, 0.195, 0.1431], ["Ba", "16g", 0.1749, 0.2007, 0.8719], ["In", "8d", 0.4126, 0, 0], ["Bi", "8f", 0, 0.2164, 0.3893], ["Bi", "16g", 0.1622, 0.2173, 0.6256]], "relaxed_in": "r²SCAN+rVV10", "starting_structure": "a calculated one from the Alexandria database"}, "ground_state": {"method": "r²SCAN+rVV10", "program": "dft", "energy_above_hull_meV_per_atom": 5, "magnetic_order": "none"}, "notes_on_the_results": {"notes": ["Spin–orbit coupling takes much of HSE06's gap, so this spectrum, which lacks it, may be far from the real one.", "Every transition is moved up by 0.20 eV, which makes the least direct gap 0.47 eV, as in HSE06. That is also its band gap.", "The transition across r²SCAN+rVV10's least direct gap, at Γ, is forbidden or nearly so: its Kane energy 2|p|²/m is under 0.01 eV. The first transition at that point whose mean Kane energy is 1 eV or more lies 0.61 eV higher.", "Direct absorption that is under 1 per μm, but can still matter in a thick piece, begins at the least direct gap of 0.47 eV.", "Some polarisation reaches 1 per μm at 0.82 eV, and at 1.07 eV all of them do, a spread of 0.25 eV. By axis, it is first reached at 1.07 eV along a, 0.82 eV along b and 0.82 eV along c.", "Up to 7 eV, the mean ε₂, smoothed by 0.1 eV, has a peak of 12 at 3.1 eV.", "Light of 589 nm lies above the direct gap, so the index there is the real part of a complex one, which we haven't tested and which can change fast with the wavelength. The mean index doesn't rise from 656 nm to 486, where it is 3.82 and 3.35, so it has no Abbe number.", "Sunlight (AM1.5G) offers 66.8 mA/cm² above the band gap of 0.47 eV, of which a film 500 nm thick on a mirror, with no reflection at its front, absorbs 54.4. With only the radiative loss of a perfect absorber with that gap, a film's efficiency would be 10.4%.", "Spin–orbit coupling, which is left out, leaves little or no band gap, and may move the onsets too. A solar cell's efficiency could be far from this one.", "The remaining notes are on the crystal's structure and ground state.", "The crystal lies 5 meV per atom above another structure of this formula, one built by analogy with a form of Ba₃InAs₃, in space group Pnma."]}, "run_times": {"this_property": ["HSE06 single point with band energies, 2 runs (28 atoms, 6 k-points): 33 s (bands at 2 k-points) and 52 s (bands at 4 k-points) on 32 vCPUs (AMD EPYC).", "r²SCAN+rVV10 single point with independent-particle optics (28 atoms, 45 k-points, 429 bands, k·p interpolation between the k-points): 1.9 min on 16 vCPUs (AMD EPYC).", "r²SCAN+rVV10 single point with independent-particle optics (28 atoms, 45 k-points, 1 k-point for the optics, 99 empty bands): 81 s on 16 vCPUs (AMD EPYC).", "Together these used 98 vCPU-minutes."]}}